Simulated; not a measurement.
{"formula": "WSCl4", "space_group": "P-1", "property": "electric field gradients and quadrupole couplings", "method": {"name": "r²SCAN+U+rVV10 (U = 3 eV on W)", "program": "dft", "known_error": "In our tests on 74 crystals, none a known magnet or with a U, 83 quadrupole couplings lay typically 10% from the measured ones, but small ones can be far off, and in four salts with nearly degenerate d orbitals Fe's Mössbauer splittings were mostly 1.6 to 3 times too large."}, "notes": ["The gradients are for atoms at rest. Vzz is the tensor's principal value of largest size. A coupling is the size of eQVzz/h, for the isotope's tabulated quadrupole moment Q (Stone, IAEA, INDC(NDS)-0833, 2021). A site's number counts its element's sites in the structure's order.", "Spin–orbit coupling is left out, which can move the gradients at and beside W. In our tests it moved some heavy elements' by next to nothing, and Bi's in Bi₂Se₃ by over half.", "We haven't compared a gradient at W with measurement, so the known error doesn't cover it.", "The remaining notes are on the crystal's structure and ground state.", "In our tests on five chlorides and bromides, the gap in r²SCAN with a U was up to 1.5 eV too narrow."], "values": {"sites": {"W": {"Vzz_1e21_V_per_m2": 13.4, "asymmetry": 0.63}, "S": {"Vzz_1e21_V_per_m2": -5.41, "asymmetry": 0.48, "isotope": "33S", "quadrupole_coupling_size_MHz": 9.09, "highest_NQR_line_MHz": 4.71}, "Cl1": {"Vzz_1e21_V_per_m2": 13.7, "asymmetry": 0.07, "Vzz_axis": "towards a neighbouring W", "isotope": "35Cl", "quadrupole_coupling_size_MHz": 27.0, "highest_NQR_line_MHz": 13.5}, "Cl2": {"Vzz_1e21_V_per_m2": 13.2, "asymmetry": 0.52, "Vzz_axis": "towards a neighbouring W", "isotope": "35Cl", "quadrupole_coupling_size_MHz": 26.2, "highest_NQR_line_MHz": 13.7}, "Cl3": {"Vzz_1e21_V_per_m2": 13.2, "asymmetry": 0.06, "Vzz_axis": "towards a neighbouring W", "isotope": "35Cl", "quadrupole_coupling_size_MHz": 26.0, "highest_NQR_line_MHz": 13.0}, "Cl4": {"Vzz_1e21_V_per_m2": 13.1, "asymmetry": 0.05, "Vzz_axis": "towards a neighbouring W", "isotope": "35Cl", "quadrupole_coupling_size_MHz": 25.9, "highest_NQR_line_MHz": 12.9}}}, "structure": {"cell": {"a": 6.046, "b": 6.883, "c": 8.181, "alpha": 75.89, "beta": 68.71, "gamma": 86.11}, "sites": [["W", "2i", 0.1393, 0.2599, 0.2819], ["S", "2i", 0.3118, 0.5376, 0.203], ["Cl", "2i", 0.0792, 0.2338, 0.0277], ["Cl", "2i", 0.1208, 0.1565, 0.5819], ["Cl", "2i", 0.2511, 0.655, 0.6042], ["Cl", "2i", 0.4514, 0.0488, 0.2136]], "relaxed_in": "r²SCAN+U+rVV10 (U = 3 eV on W)", "starting_structure": "a calculated one from the Materials Project"}, "ground_state": {"method": "r²SCAN+U+rVV10", "program": "dft", "energy_above_hull_meV_per_atom": 42, "magnetic_order": "none"}, "notes_on_the_results": {"notes": ["By Löwdin's projections, Cl1's p orbital along the axis of Vzz holds 1.62 electrons, and the two across it 1.84 each on average; Cl2's p orbital along the axis of Vzz holds 1.64 electrons, and the two across it 1.86 each on average; Cl3's p orbital along the axis of Vzz holds 1.63 electrons, and the two across it 1.84 each on average. These counts move charge from anions to cations, so they compare only between sites with like neighbours, and to about 0.03 electron. In our tests such counts followed large changes of a gradient, but not always those of about 10%."]}, "run_times": {"this_property": ["r²SCAN+U+rVV10 single point with electric field gradients (12 atoms, 144 k-points): 13 s on 16 vCPUs (Intel Xeon).", "r²SCAN+U+rVV10 single point (12 atoms, 144 k-points): 17 s on 16 vCPUs (Intel Xeon).", "Together these used 8.0 vCPU-minutes."]}}